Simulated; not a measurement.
{"material": "amorphous Ge₃₂Sb₂₆Te₂₈Se₁₄", "family": "selector and phase-change alloys", "design": {"base": "Ge", "second": "Se", "second_percent": 14, "third": "Te", "third_percent": 28, "fourth": "Sb", "fourth_percent": 26}, "nominal_atomic_percent": {"Ge": 32.0, "Sb": 26.0, "Se": 14.0, "Te": 28.0}, "method": "One cell of this glass, which learned potentials quenched from the melt and DFT then relaxed. One cell's values scatter about the glass's. The melts were cooled under a load, which was chosen to bring six trial glasses near their measured densities. So fast a quench leaves more disorder than a real glass has, and the composition may really crystallise or unmix. VASP then calculated the cells in r²SCAN+rVV10 at one k-point, without spin. A cell counts as relaxed if no force is over 0.15 eV/Å. A learned potential proposes how the ions follow a strain or a field, and directions in which it slides are pinned. That can leave one cell's modulus a fifth too high. The moduli are Voigt's averages, an upper bound. Neighbours are counted within 0.4 Å of the sum of their covalent radii but not across four-membered rings, and their means are over the atoms. The mean bond length averages each kind of bond's median. The formation energy is from the elements' crystals and molecules, whose runs had their own cutoff and k-meshes, with no correction. The electrons' responses are plain r²SCAN's. The spectrum is of independent electrons on a finer mesh, with the empty bands raised by HSE06's shift. Tauc's line is fitted where α is 100,000 to 400,000 per cm. The index is at 1550 nm, from that spectrum alone. The index leaves out the defects' absorption, below the Tauc gap or under 0.25 eV in r²SCAN. A nearly gapless cell's index can be a fifth from the others'.", "check_against_measurements": {"summary": "Against measurements on chalcogenide films and glasses, this method's mean error, and its root-mean-square error in a change, were: density 3% low and 4% (32 cases, and 1 with no value); Young's modulus 14% low and 20% (32 cases); index 7% high and 11% (18 cases); dielectric constant κ 4% high and 24% (8 cases, and 2 with no value); Tauc gap 22% low and 29% (27 cases). Over amorphous materials of all sorts, they were 1% high and 2% for 50 bond lengths, and 1% high and 13% for 53 coordination numbers. Between like materials the Tauc gap did no better than predicting no change. There were too few cases to judge dielectric constant κ. No formation energy or thermal conductivity was compared.", "properties": {"density": {"bar": "met", "least_change_taken_as_resolved": "10%"}, "Young's modulus": {"bar": "missed, with an error in a change of 20%, against a bar of 13% and 44% for predicting no change", "least_change_taken_as_resolved": "22%"}, "refractive index": {"bar": "missed, with an error in a change of 11%, against a bar of 3.5% and 22% for predicting no change", "least_change_taken_as_resolved": "13%"}, "mean bond length": {"bar": "missed, with an error in a change of 2.7% among films, against a bar of 2% and 22% for predicting no change", "least_change_taken_as_resolved": "4%"}, "mean coordination number": {"bar": "missed, with an error in a change of 13% (15% among films), against a bar of 10% and 69% for predicting no change", "least_change_taken_as_resolved": "17%"}}, "failed": {"Tauc gap, between like materials": "an error in a change of 29%, against a bar of 9% and 24% for predicting no change"}}, "atoms_in_the_cell": {"Ge": 32, "Sb": 26, "Se": 14, "Te": 28}, "density_g_per_cm3": 5.466, "youngs_modulus_gpa": 29.234, "mean_coordination": 2.98, "mean_bond_length_angstrom": 2.665, "formation_energy_ev_per_atom": 0.021, "refractive_index": 4.462, "tauc_gap_ev": 0.43, "bulk_modulus_gpa": 22.29, "shear_modulus_gpa": 11.407, "hse06_gap_between_levels_at_gamma_ev": 0.502, "failures": ["It gave no response to a field. Its gap in r²SCAN is under 0.25 eV, which is too narrow for a finite field."], "structure_from_the_learned_potential": {"cubic_cell_side_angstrom": 14.504, "positions_angstrom": {"Ge": [[11.107, 1.42, 1.293], [4.117, 10.692, 13.897], [7.72, 13.201, 2.203], [12.915, 3.523, 12.651], [10.54, 0.984, 4.898], [14.13, 6.079, 5.888], [10.922, 14.18, 8.349], [14.353, 5.587, 12.163], [8.685, 1.171, 1.946], [14.426, 9.221, 8.501], [6.125, 5.062, 9.532], [1.462, 9.427, 4.621], [7.142, 10.734, 2.83], [14.293, 3.616, 1.631], [0.164, 6.791, 9.82], [12.499, 8.982, 2.958], [1.628, 11.077, 13.537], [12.133, 3.538, 0.494], [6.501, 7.18, 10.91], [12.471, 0.711, 3.385], [4.866, 12.983, 0.035], [6.477, 1.461, 6.966], [6.075, 1.307, 9.42], [6.237, 7.242, 1.486], [10.352, 0.931, 11.682], [12.304, 10.909, 11.103], [10.61, 10.155, 1.85], [12.77, 13.026, 7.125], [12.359, 6.509, 2.619], [2.676, 14.447, 11.063], [14.209, 8.548, 6.097], [3.035, 4.927, 7.061]], "Sb": [[12.093, 4.817, 4.665], [4.659, 2.097, 1.538], [7.756, 14.501, 11.167], [4.764, 13.855, 2.556], [1.683, 11.327, 8.663], [0.51, 9.425, 2.131], [13.37, 7.783, 13.498], [10.321, 12.722, 2.599], [7.193, 9.588, 9.952], [8.703, 12.726, 9.113], [13.237, 12.757, 4.397], [9.138, 7.56, 3.733], [3.551, 7.806, 4.611], [10.184, 6.397, 10.279], [4.132, 1.306, 5.68], [5.766, 5.493, 14.028], [8.106, 3.557, 6.554], [2.246, 4.429, 12.773], [3.529, 9.448, 9.934], [9.754, 12.971, 5.415], [3.827, 8.415, 1.78], [14.192, 1.17, 12.628], [1.545, 2.308, 0.097], [14.362, 11.956, 0.935], [1.245, 13.931, 5.222], [1.957, 5.369, 4.689]], "Se": [[4.771, 7.379, 12.497], [12.057, 8.33, 11.247], [8.432, 6.628, 12.211], [12.138, 9.397, 5.267], [4.879, 3.202, 10.387], [12.157, 0.071, 10.348], [4.77, 10.673, 2.974], [0.246, 13.984, 7.953], [1.148, 8.823, 12.738], [1.368, 1.938, 10.738], [10.696, 3.311, 11.742], [0.117, 5.994, 1.861], [7.043, 6.06, 3.4], [8.992, 2.527, 3.914]], "Te": [[12.021, 10.621, 14.208], [8.471, 3.95, 9.376], [7.984, 9.078, 0.848], [14.411, 2.465, 3.99], [5.09, 3.37, 4.035], [10.856, 2.118, 7.23], [1.912, 13.887, 2.256], [7.455, 12.771, 14.155], [2.647, 11.482, 5.755], [4.175, 13.958, 8.975], [8.051, 9.738, 5.125], [12.163, 10.684, 8.357], [13.491, 5.093, 8.229], [7.216, 2.573, 0.332], [9.207, 8.292, 8.459], [4.333, 0.586, 12.976], [2.752, 6.342, 9.242], [3.236, 5.472, 0.818], [10.743, 5.739, 0.71], [2.316, 2.493, 7.461], [4.87, 11.437, 11.475], [9.756, 11.563, 11.479], [11.268, 14.209, 13.865], [5.36, 9.634, 7.826], [5.666, 5.437, 6.963], [0.852, 12.518, 11.407], [7.013, 13.586, 5.944], [10.077, 6.236, 6.054]]}}, "structure_relaxed_by_dft": {"cubic_cell_side_angstrom": 14.564, "positions_angstrom": {"Ge": [[11.112, 1.294, 1.327], [4.123, 10.801, 14.04], [7.941, 13.033, 2.138], [12.925, 3.515, 12.751], [10.524, 0.83, 4.961], [14.186, 6.072, 5.899], [11.024, 14.283, 8.421], [14.375, 5.546, 12.157], [8.68, 0.959, 1.966], [14.521, 9.223, 8.534], [6.185, 5.175, 9.518], [1.416, 9.461, 4.7], [6.989, 10.701, 2.781], [14.248, 3.534, 1.629], [0.086, 6.836, 9.867], [12.58, 8.973, 3.006], [1.631, 11.134, 13.635], [12.038, 3.509, 0.518], [6.592, 7.26, 10.947], [12.468, 0.583, 3.446], [4.968, 13.137, 0.01], [6.561, 1.536, 6.972], [6.157, 1.382, 9.424], [6.129, 7.172, 1.487], [10.421, 1.017, 11.714], [12.513, 10.937, 11.256], [10.574, 9.92, 1.863], [12.853, 13.098, 7.162], [12.435, 6.487, 2.69], [2.728, 14.514, 11.117], [14.213, 8.534, 6.159], [3.051, 5.016, 7.04]], "Sb": [[12.108, 4.793, 4.71], [4.772, 2.18, 1.529], [7.83, 0.086, 11.167], [4.813, 14.024, 2.562], [1.633, 11.361, 8.66], [0.542, 9.437, 2.202], [13.505, 7.736, 13.578], [10.472, 12.511, 2.708], [7.249, 9.711, 10.038], [8.83, 12.791, 9.196], [13.449, 12.762, 4.47], [9.124, 7.617, 3.626], [3.507, 7.814, 4.584], [10.245, 6.467, 10.278], [4.231, 1.342, 5.687], [5.644, 5.504, 14.002], [8.123, 3.667, 6.456], [2.199, 4.352, 12.709], [3.494, 9.564, 9.986], [9.703, 12.888, 5.514], [3.783, 8.452, 1.772], [14.252, 1.16, 12.734], [1.567, 2.323, 0.122], [14.468, 11.949, 1.024], [1.277, 14.091, 5.357], [1.954, 5.374, 4.645]], "Se": [[4.828, 7.488, 12.524], [12.182, 8.38, 11.348], [8.531, 6.665, 12.233], [12.175, 9.446, 5.301], [5.026, 3.288, 10.474], [12.28, 0.25, 10.355], [4.652, 10.7, 3.047], [0.2, 14.254, 7.922], [1.224, 8.857, 12.869], [1.349, 1.93, 10.783], [10.708, 3.393, 11.801], [0.093, 5.9, 1.904], [7.12, 5.968, 3.298], [8.971, 2.336, 3.928]], "Te": [[12.05, 10.733, 14.385], [8.545, 4.064, 9.296], [7.614, 9.164, 0.682], [14.364, 2.392, 4.027], [5.151, 3.468, 4.055], [10.845, 2.121, 7.225], [1.997, 13.926, 2.281], [7.569, 12.794, 14.141], [2.65, 11.534, 5.807], [4.256, 14.081, 9.013], [7.854, 9.666, 5.062], [12.302, 10.762, 8.481], [13.569, 5.085, 8.264], [7.404, 2.568, 0.403], [9.216, 8.378, 8.498], [4.399, 0.676, 13.009], [2.695, 6.511, 9.178], [3.114, 5.525, 0.667], [10.818, 5.836, 0.73], [2.451, 2.553, 7.502], [4.815, 11.525, 11.593], [9.947, 11.623, 11.565], [11.347, 14.261, 13.857], [5.381, 9.682, 7.906], [5.688, 5.653, 6.973], [0.849, 12.587, 11.468], [6.988, 13.613, 6.025], [10.112, 6.379, 5.974]]}}, "run_times": ["melt and quench on a learned NEP in LAMMPS, and an anneal on PET-MAD-S 1.6, 6 runs (100 atoms): 694 to 1,332 s each on 4 vCPUs (AMD EPYC, Intel Xeon).", "r²SCAN+rVV10 relaxation in VASP, 6 runs (100 atoms): 519 to 1,169 s each on 16 vCPUs (AMD EPYC).", "r²SCAN response to a field in VASP, with no result, 3 runs: 57 to 154 s each on 16 vCPUs (AMD EPYC, Intel Xeon).", "r²SCAN+rVV10 elastic constants in VASP, 6 runs (100 atoms): 714 to 1,047 s each on 16 vCPUs (AMD EPYC).", "HSE06 levels in VASP, 4 runs (100 atoms): 141 to 250 s each on 16 vCPUs (AMD EPYC, Intel Xeon).", "r²SCAN optical spectrum in VASP, 4 runs (100 atoms): 375 to 1,106 s each on 16 vCPUs (AMD EPYC, Intel Xeon).", "r²SCAN response to a field in VASP (100 atoms): 3,101 s on 16 vCPUs (AMD EPYC).", "r²SCAN+rVV10 force constants in VASP (100 atoms): 501 s on 16 vCPUs (Intel Xeon)."]}